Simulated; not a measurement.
{"material": "amorphous SnO₂", "defect": "interstitial F", "method": "These results are calculated by density functional theory, in the hybrid HSE06 unless a key names another functional. The film is modelled by 6 periodic cells, with no surface, which were chosen from 8 for a low energy and a wide gap. First the learned potential PET-MAD-S 1.6 quenched them from the melt at about 60 K/ps, with springs to keep hot anions from pairing. r²SCAN then aged each by keeping whichever of over 100 local disturbances lowered it, and r²SCAN+rVV10 relaxed it to zero stress. Plain r²SCAN then relaxed its atoms once more. Each site is a random hollow of a cell. The film only relaxes about the defect, and isn't melted or annealed with it, so an impurity that was there during growth may be bonded otherwise. The search can move the defect by a bond or more, and to another place at each charge. Our plane-wave PAW DFT code relaxed each charge at fixed volume and spin, first in r²SCAN (500 eV) from distorted starts and from the neighbouring charges' structures, and then in HSE06 (450 eV) from the best of those, at the k-point (¼, ¼, ¼), with Γ too for the band edges. Spin–orbit coupling and zero-point motion are left out. Charged cells have Kumagai and Oba's correction, and vertical levels that of Gake et al., both in our own code, with the film's dielectric constants from perturbation theory in r²SCAN, at Γ in one to three of its cells.", "known_error": "In our tests, mostly on vacancies, H and main-group guests in oxides and nitrides, a site's thermodynamic level in HSE06 moved by 0.05 eV in VASP at the same structures (root mean square), by 0.2 in a cell four times as large, and by 0.2 with 60% more starts, which moved a mean of six sites by 0.1. Most hardly moved, and a few by 1 eV or more. Those starts moved HSE06's vertical levels by 0.4 eV, and formation energies in both HSE06 and r²SCAN by 0.2, apart from two sites in Si₃N₄. Where we compared them, HSE06's gaps of such cells lay from about 1.5 eV under measured ones (SiO₂ and AlN) to about 1 over (Nb₂O₅), so whether a level near an edge is in a real film's gap isn't settled.", "check_against_measurements": "In HSE06, eleven vertical levels in amorphous oxides were 0.9 eV from measured absorption, photoemission and detrapping energies (root mean square), which misses our bar of 0.6, though an absorption also has the attraction that these leave out. The error in a change was 1.2 eV, against 2.1 for predicting none. HSE06's thermodynamic levels in two silicate glasses failed against redox potentials in melts: under 80% of pairs were in order, and changes were worse than predicting none. A melt compensates each charge and these cells don't, and the errors follow the defect's charge, by about 1 eV for each unit.", "definitions": "A level is the Fermi level at which two relaxed charges are equal in energy, whatever barrier lies between them. A vertical level keeps the atoms of its first charge, and has no attraction between electron and hole. Each method's edges are its own highest filled and lowest empty levels of the same cell with nothing added. They can be tail states, and they and the film's own traps can lie on the miscoordinated atoms that a fast quench leaves. U is the level at which a charge gains an electron less that at which it loses one. It is given only at sites where every carrier is on or beside the defect, so its mean needn't be the difference of the mean levels. A carrier counts as spread if under about half of it lies in a sphere of 15 atoms' volume. So small a cell can't hold a shallow, hydrogen-like state. A state with no unpaired electron is spin-restricted. Each method has its own state of each charge, which is the lowest that it found, except that one with a spread carrier has to be 0.7 eV lower to count, and one with a carrier trapped elsewhere 0.5 eV. Charges that weren't tried can be lower, as the film itself can trap further carriers. A bond is any contact within 0.45 Å of the covalent radii's sum that no third atom bridges at over 80°. Formation energies have the Fermi level at the method's own valence edge, and exchange atoms with F₂ molecules. They leave out what the glass itself gained, where undoing the defect shows a gain. An atom's spin or share is that in its Voronoi cell.", "charges_tried": ["0", "−1"], "site": "4 of 6", "place_angstrom": [6.48, 9.45, 10.12], "the_host_cells_atoms_by_number_of_bonds_in_r2scan": {"O": {"2": 5, "3": 63, "4": 2}, "Sn": {"5": 5, "6": 28, "7": 2}}, "structure_before_relaxing_made_from_the_r2scan_host": {"lattice_angstrom": [[11.402, 0.117, -0.238], [0.113, 10.797, -0.205], [-0.235, -0.208, 10.659]], "positions_angstrom": {"O1": [2.22, 2.74, 1.47], "O2": [10.14, 9.42, 7.21], "O3": [3.36, 10.48, 5.67], "O4": [4.82, 5.14, 2.69], "O5": [4.59, 1.64, 4.82], "O6": [10.45, 1.57, 7.45], "O7": [7.07, 0.49, 0.12], "O8": [5.17, 8.5, 3.96], "O9": [1.44, 6.41, 10.57], "O10": [8.91, 8.32, 10.08], "O11": [3.49, 7.62, 2.02], "O12": [1.9, 9.0, 4.28], "O13": [7.4, 3.14, 1.18], "O14": [3.77, 1.87, 7.65], "O15": [5.37, 4.97, 5.31], "O16": [0.15, 0.41, 1.94], "O17": [3.04, 10.52, -0.05], "O18": [6.83, 8.38, 1.45], "O19": [1.16, 1.47, 4.65], "O20": [9.75, 6.86, 6.24], "O21": [1.24, 2.93, 6.63], "O22": [5.2, -0.11, 2.29], "O23": [4.04, 1.62, 10.19], "O24": [9.22, 9.83, 1.95], "O25": [0.78, 7.86, 6.42], "O26": [7.32, 1.51, 8.49], "O27": [4.08, 4.76, 0.13], "O28": [5.25, 10.15, 8.38], "O29": [9.71, 6.1, 0.91], "O30": [0.21, 1.46, 10.11], "O31": [10.88, 10.2, 4.36], "O32": [9.63, 2.24, 1.26], "O33": [7.23, 6.4, 6.62], "O34": [8.12, 0.89, 6.21], "O35": [3.98, 7.84, 10.3], "O36": [1.44, 0.55, 8.09], "O37": [11.1, 7.4, 3.46], "O38": [4.69, 7.66, 6.62], "O39": [7.44, 8.8, 7.42], "O40": [0.36, 9.16, 9.96], "O41": [5.99, 3.77, 9.64], "O42": [0.21, 4.2, 0.44], "O43": [2.89, 9.01, 8.07], "O44": [4.55, 4.91, 7.85], "O45": [6.12, 10.11, 5.53], "O46": [9.46, 0.08, 9.95], "O47": [8.53, 8.98, 4.76], "O48": [6.99, 6.7, 4.02], "O49": [4.88, 2.65, 2.16], "O50": [3.11, 3.71, 5.02], "O51": [2.17, 5.82, 7.39], "O52": [9.02, 3.25, 9.31], "O53": [7.16, 3.84, 6.95], "O54": [2.89, 0.24, 3.04], "O55": [7.54, 0.88, 3.23], "O56": [1.36, 5.55, 2.45], "O57": [0.16, 5.04, 5.16], "O58": [2.07, 3.61, 9.36], "O59": [10.77, 6.77, 8.64], "O60": [11.27, 3.57, 2.83], "O61": [9.79, 1.86, 4.08], "O62": [2.92, 6.83, 4.86], "O63": [10.98, 4.37, 7.98], "O64": [6.67, 5.95, 1.2], "O65": [8.96, 4.8, 3.41], "O66": [6.96, 3.39, 4.07], "O67": [8.33, 5.88, 9.1], "O68": [6.23, 6.97, 9.26], "O69": [9.41, 3.76, 5.83], "O70": [1.0, 8.77, 1.81], "Sn71": [8.86, 0.12, 4.51], "Sn72": [2.14, 4.84, 0.61], "Sn73": [2.79, 1.8, 5.85], "Sn74": [1.85, 7.33, 3.16], "Sn75": [6.54, 5.22, 8.24], "Sn76": [3.58, 5.39, 6.1], "Sn77": [9.15, 7.83, 8.05], "Sn78": [2.14, 8.26, 10.86], "Sn79": [5.74, 4.19, 1.05], "Sn80": [10.49, 8.4, 5.16], "Sn81": [8.48, 2.84, 2.86], "Sn82": [4.77, 8.16, 8.59], "Sn83": [5.46, 7.08, 2.52], "Sn84": [7.95, 7.13, 0.25], "Sn85": [10.74, 5.54, 2.77], "Sn86": [0.23, 2.34, 1.35], "Sn87": [2.69, 8.52, 6.11], "Sn88": [0.23, 5.89, 7.07], "Sn89": [6.62, 8.07, 5.49], "Sn90": [11.21, 3.16, 4.88], "Sn91": [10.58, 9.77, 0.51], "Sn92": [3.67, 1.19, 1.41], "Sn93": [4.03, 3.37, 9.06], "Sn94": [10.11, 5.09, 9.69], "Sn95": [1.11, 10.56, 3.38], "Sn96": [3.26, 0.17, 8.91], "Sn97": [7.62, 4.99, 5.15], "Sn98": [8.7, 2.59, 7.31], "Sn99": [7.24, 10.33, 1.57], "Sn100": [11.01, -0.07, 8.61], "Sn101": [0.64, 2.56, 8.49], "Sn102": [4.91, 3.5, 4.0], "Sn103": [6.89, 10.73, 7.26], "Sn104": [8.13, 1.72, 10.36], "Sn105": [4.68, 10.48, 4.02], "F106": [6.48, 9.45, 10.12]}}, "gap_in_hse06_ev": 2.2, "gap_in_r2scan_ev": 1.12, "levels": [{"charges": "0/−1", "above_valence_edge_in_hse06_ev": 0.87, "below_conduction_edge_in_hse06_ev": 1.33, "above_valence_edge_in_r2scan_ev": 0.13, "notes_on_hse06": ["Here the spin changes on the atoms beside the F, and hardly on the F itself."]}], "vertical_levels": [{"from_charge": "0", "to_charge": "−1", "above_valence_edge_in_hse06_ev": 2.61, "below_conduction_edge_in_hse06_ev": -0.42, "notes_on_hse06": ["Here it lies within the conduction band."]}], "states_in_hse06": [{"charge": "0", "unpaired_electrons": 1, "carriers": "on or beside the defect", "lowest_of_the_charges_tried_at_fermi_levels": "below 0.87 eV", "formation_energy_in_hse06_ev": -0.53, "formation_energy_in_r2scan_ev": -0.95, "bonds_of_the_added_F": "Sn at 2.03 Å", "atoms_with_most_spin": [{"atom": "O7", "spin": 0.78, "from_the_added_atom_angstrom": 2.4, "bonds": "Sn at 2.01, Sn at 2.06 Å"}, {"atom": "O13", "spin": 0.19, "from_the_added_atom_angstrom": 4.6, "bonds": "Sn at 1.98, Sn at 2.02, Sn at 2.22 Å"}], "other_minima": [{"uncorrected_energy_over_this_in_hse06_ev": -0.34, "unpaired_electrons": 1, "carriers": "some trapped elsewhere in the film"}], "unpaired_electrons_tried_in_either_method": [1], "starts": {"HSE06": 2, "r²SCAN": 14}, "largest_force_ev_per_angstrom": 0.043, "relaxed_positions_of_atoms_that_moved_over_0.15_angstrom": {"O7": [6.92, 1.1, 0.45], "O10": [9.05, 8.24, 10.12], "O18": [6.97, 8.29, 1.73], "O28": [5.23, 10.26, 8.26], "Sn82": [4.88, 8.28, 8.63], "Sn104": [8.3, 1.81, 10.32], "F106": [6.68, 9.43, 10.25]}}, {"charge": "−1", "unpaired_electrons": 0, "lowest_of_the_charges_tried_at_fermi_levels": "above 0.87 eV", "formation_energy_in_hse06_ev": 0.34, "formation_energy_in_r2scan_ev": -0.82, "correction_included_in_hse06_ev": 0.05, "bonds_of_the_added_F": "Sn at 2.18, Sn at 2.27 Å", "unpaired_electrons_tried_in_either_method": [0], "starts": {"HSE06": 1, "r²SCAN": 9}, "largest_force_ev_per_angstrom": 0.019, "relaxed_positions_of_atoms_that_moved_over_0.15_angstrom": {"O7": [6.95, 0.92, 0.34], "O10": [9.07, 8.24, 10.12], "O13": [7.52, 3.41, 1.2], "O18": [6.99, 8.36, 1.81], "O28": [5.24, 10.25, 8.27], "O64": [6.55, 6.09, 1.07], "O68": [6.08, 6.82, 9.19], "Sn82": [4.87, 8.27, 8.64], "Sn84": [7.76, 7.34, 0.14], "F106": [6.61, 9.01, 10.17]}}]}